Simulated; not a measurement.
{"formula": "CaCl2", "space_group": "Pnnm", "property": "relaxed structure and ground state", "method": {"name": "r²SCAN", "program": "ABINIT 10.8.3", "in_general": "The crystal is relaxed with density functional theory in ABINIT, a plane-wave PAW code, using r²SCAN, a meta-GGA functional, with spin. DFT starts from a learned potential's guess (PET-MAD or PET-OMat) where that lies near the starting structure, and from the starting structure too where the guess goes far. A few collinear magnetic orders are tried wherever a moment survives, and the relaxation keeps the starting symmetry unless such an order lowers it. All this is at 0 K, for perfectly ordered crystals, without zero-point energy, spin–orbit coupling, a Hubbard U or long-range dispersion forces. ABINIT's PAW files are the JTH set, which was made with PBE."}, "structure": {"cell": {"a": 6.286, "b": 6.49, "c": 4.166}, "sites": [["Ca", "2a", 0, 0, 0], ["Cl", "4g", 0.2777, 0.3279, 0]], "relaxed_in": "r²SCAN", "starting_structure": "a measured one from the Crystallography Open Database", "before_relaxation": {"space_group": "Pnnm", "cell": {"a": 6.24, "b": 6.43, "c": 4.2}, "sites": [["Ca", "2a", 0, 0, 0], ["Cl", "4g", 0.275, 0.325, 0]]}}, "values": {"volume_Å3_per_atom": 28.32, "density_g_per_cm3": 2.17, "formation_energy_eV_per_atom": -2.74, "band_gap_eV": 6.0, "least_direct_gap_eV": 6.0, "magnetic_order": "none"}, "measured": ["Measured at an unlisted temperature: a = 6.240 Å, b = 6.430 Å and c = 4.200 Å (Zeitschrift für Kristallographie 90, 374, 1935; COD 1011280). Cells that old were often given in kX units, and so may be 0.2% too short. The relaxed volume is 0.8% larger. In the measured cell, the relaxed fractional coordinates put every atom within 0.03 Å of its measured place."], "notes_on_the_results": {"notes": ["Relaxed CaCl₂: space group Pnnm, 6 atoms in the primitive cell, 28.32 Å³ per atom, 2.17 g/cm³", "Neighbours: Ca has 6 Cl at 2.75 Å [CaCl₆ octahedron, angles 81 to 99°]. Cl has 3 Ca at 2.75 Å.", "Formation energy: −2.740 eV per atom, from fcc Ca (space group Fm-3m) and Cl₂ molecules.", "Magnetism: no moments survive from a start with parallel spins.", "Band gap (r²SCAN): 6.00 eV, direct, at Γ."]}, "run_times": {"this_calculation": ["ABINIT, r²SCAN single point, 2 runs (6 atoms): 49 s (24 k-points, spin-polarised, light settings) and 59 s (128 k-points) on 16 vCPUs (Intel Xeon).", "The learned potential PET-OMat, finite-difference Hessian to precondition DFT's relaxation (6 atoms): 10 s on 4 vCPUs (AMD EPYC).", "ABINIT, r²SCAN relaxation (6 atoms, 24 k-points, 5 steps): 3.6 min on 16 vCPUs (Intel Xeon).", "ABINIT, r²SCAN single point with band energies (6 atoms, 54 k-points, bands at 107 k-points): 88 s on 16 vCPUs (Intel Xeon).", "Together these used 1.8 vCPU-hours."]}}